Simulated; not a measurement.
{"formula": "RhIrPt2", "space_group": "I-4m2", "property": "orbital make-up of the electronic states", "method": {"name": "r²SCAN, with Löwdin's projections of the states", "program": "our DFT code", "known_error": "In our tests on 61 crystals, our DFT code and VASP agreed within 0.05 eV on a centre and 1 point on a share nine times in ten, but another choice of orbitals often changes a share by 10 to 60% of itself, and typically moves a centre by 0.1 eV, or by 0.3 for an early metal's d and 0.7 for a metal's p."}, "notes": ["Our DFT code projects the states on free atoms' orbitals, made orthogonal by Löwdin's method, and our own script averages over energy, so counts and shares are approximate.", "A shell's centre is the mean energy of the middle 80% of its filled states, over all its element's atoms, and its marks are the means around their 10% and 90% points. Its count includes its share of the bonds, so a formally empty shell has one too.", "Energies are from the Fermi level, and states are counted down to −12 eV. A shell may have gaps between its marks, so its centre is a mean and needn't be a level. Weight in a distant band can pull a mark far out, and the centre too.", "Densities of states are of both spins, and are converged to about 5%, except beside narrow peaks and in dips. Those at the Fermi level are averaged over about 0.1 eV, so beside a steep edge they take in its tail.", "The rest of the states lies in shells that aren't named, such as most elements' outer s, or in no orbital, as between the atoms. Most metals' empty p shells aren't projected on, so their neighbours' counts and shares take in part of that weight.", "These states are calculated without spin–orbit coupling, which would split Ir 5d and Pt 5d."], "structure": {"cell": {"a": 3.876, "c": 7.771}, "sites": [["Rh", "2a", 0, 0, 0], ["Ir", "2c", 0, 0.5, 0.25], ["Pt", "2b", 0, 0, 0.5], ["Pt", "2d", 0, 0.5, 0.75]], "relaxed_in": "r²SCAN", "starting_structure": "a calculated one from the Alexandria database"}, "values": {"filled_shells": {"Rh 4d": {"electrons_per_atom": 8.2, "centre_eV": -3.05, "lower_mark_eV": -6.2, "upper_mark_eV": -0.7}, "Ir 5d": {"electrons_per_atom": 7.8, "centre_eV": -3.46, "lower_mark_eV": -6.4, "upper_mark_eV": -0.7}, "Pt 5d": {"electrons_per_atom": 8.8, "centre_eV": -3.97, "lower_mark_eV": -6.5, "upper_mark_eV": -1.0}}, "states_at_the_fermi_level_per_eV_per_atom": 1.24, "mean_states_per_eV_per_atom_in_ranges_from_the_fermi_level": {"−1.5 to 0 eV": 1.11, "−0.3 to 0 eV": 1.13, "0 to 0.3 eV": 1.6, "0 to 1.5 eV": 0.84}, "shares_at_the_fermi_level_percent": {"Pt 5d": 37, "Rh 4d": 31, "Ir 5d": 29, "the rest": 3}, "states_at_the_fermi_level_per_eV_per_atom_of_its_element": {"Rh 4d": 1.52, "Ir 5d": 1.45, "Pt 5d": 0.92}}, "ground_state": {"method": "r²SCAN", "program": "our DFT code", "energy_above_hull_meV_per_atom": 42, "magnetic_order": "none"}, "notes_on_the_results": {"notes": ["Within 1.5 eV of the Fermi level the density of states, per eV and atom and averaged over about 0.1 eV, is highest (1.78) at +0.25 eV. Within 1.5 eV of the Fermi level it is lowest (0.25) at +1.45 eV."]}, "run_times": {"this_property": ["Our DFT code, r²SCAN single point with density of states (4 atoms, 10×10×10 k-mesh, 19×19×19 k-mesh for the density of states): 93 s on 4 vCPUs (Intel Xeon)."]}}